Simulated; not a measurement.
{"formula": "KCdSbBr6", "space_group": "P312", "property": "effective masses", "method": {"name": "r²SCAN+rVV10 without spin–orbit coupling or phonons, as the bare bands' conductivity masses, averaged over each edge's carriers at 300 K", "program": "The DFT code and BoltzTraP2 26.3.1", "known_error": "We have no test on bands as narrow as its holes', whose masses depend strongly on the functional, and whose real carriers often hop as small polarons, while in our tests the electrons' masses of 12 semiconductors were 8% off HSE06's."}, "notes": ["A carrier's mass is the harmonic mean over directions.", "The distance to the next band is the least at one k-point, among the states within 0.1 eV of the edge.", "Spin–orbit coupling on its heavy atoms can change the masses markedly.", "Coordinates of k are in the reciprocal axes of the conventional cell.", "The remaining notes are on the crystal's structure and ground state.", "The gap of a halide in r²SCAN+rVV10 is typically 25 to 35% too narrow, by our tests.", "With spin–orbit coupling a gap in r²SCAN+rVV10 is usually too narrow, so it needn't be nearer the real one than the gap without."], "structure": {"cell": {"a": 7.187, "c": 6.911}, "sites": [["K", "1a", 0, 0, 0], ["Cd", "1d", "1/3", "2/3", 0.5], ["Sb", "1f", "2/3", "1/3", 0.5], ["Br", "6l", 0.0044, 0.3712, 0.2656]], "relaxed_in": "r²SCAN+rVV10", "starting_structure": "a calculated one from the Alexandria database"}, "values": {"electron_mass_mₑ": 1.0, "electron_masses_by_direction_mₑ": {"in the ab plane": 1.2, "along c": 0.86}, "electron_density_of_states_mass_mₑ": 1.6, "effective_density_of_conduction_states_at_300_K_per_cm3": 5.2e+19, "conduction_bottom_at": "near k = (0.67, −0.33, 0.22)", "distance_to_the_next_conduction_band_eV": 0.31, "hole_mass_mₑ": 4.5, "hole_masses_by_direction_mₑ": {"in the ab plane": 7.1, "along c": 2.6}, "hole_density_of_states_mass_mₑ": 8.7, "effective_density_of_valence_states_at_300_K_per_cm3": 6.5e+20, "valence_top_at": "near k = (0.67, −0.33, 0.22)", "distance_to_the_next_valence_band_eV": 0.74}, "ground_state": {"method": "r²SCAN+rVV10", "program": "dft", "energy_above_hull_meV_per_atom": 33, "magnetic_order": "none"}, "run_times": {"this_property": ["r²SCAN+rVV10 single point with band energies, 2 runs (9 atoms, 4×4×4 k-mesh): 10 s (bands at 1 k-point) and 27 s (bands at 34 k-points) on 4 vCPUs (Intel Xeon).", "r²SCAN+rVV10 single point with band energies, 4 runs (9 atoms, 4×4×4 k-mesh): from 6 s (bands at 190 k-points) to 25 s (bands at 320 k-points) on 16 vCPUs, summing to 54 s.", "BoltzTraP2, band interpolation and Boltzmann transport (9 atoms, 4 bands, 369 irreducible k-points): 4 s on 4 vCPUs (AMD EPYC).", "Together these used 17 vCPU-minutes."]}}